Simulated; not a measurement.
{"formula": "GeSeS", "space_group": "Pmm2", "property": "relaxed structure and formation energy", "method": {"name": "r²SCAN+rVV10", "program": "dft", "known_error": "On layered crystals in our tests, it missed measured formation enthalpies by 0.08 eV per atom and volumes by 1.9% on average. Its competing phases and elements may have used any of our builds. Put on one zero, their energies agreed within 0.13 meV per atom in nine of ten, but about one magnetic run in fifty ended in another state."}, "notes": ["The hull is built from a list of measured and predicted phases of these elements, in the same method. Most of those were relaxed by a learned potential and then loosely by DFT, which in a few left the potential's cell as it was.", "The formation energy is relative to diamond Ge, trigonal Se and orthorhombic S₈.", "Our list of phases has no other structure of this formula, so none was compared."], "caution": "Some of these results are doubtful; see the notes after them.", "structure": {"cell": {"a": 3.516, "b": 3.622, "c": 5.722}, "sites": [["Ge", "1a", 0, 0, 0], ["Se", "1b", 0, 0.5, 0.265], ["S", "1c", 0.5, 0, 0.7538]], "relaxed_in": "r²SCAN+rVV10", "before_relaxation": {"source": "a calculated one from the Alexandria database", "space_group": "P1", "cell": {"a": 3.557, "b": 3.677, "c": 6.891, "alpha": 77.67, "beta": 88.16, "gamma": 84.44}, "sites": [["Ge", "1a", 0, 0, 0], ["Se", "1a", 0.0054, 0.591, 0.7713], ["S", "1a", 0.4953, 0.9159, 0.2107]]}}, "values": {"formation_energy_eV_per_atom": -0.3, "energy_above_hull_meV_per_atom": 50, "cohesive_energy_eV_per_atom": 3.58, "band_gap_eV": 0.27, "gap_is_direct": true, "least_direct_gap_eV": 0.27, "density_g_per_cm3": 4.19, "volume_Å3_per_atom": 24.29, "magnetic_order": "none", "dimensions_of_bonding": 2, "is_polar": true, "nearest_neighbours_Å": {"Ge–S": 2.25, "Ge–Se": 2.36}, "neighbours": {"Ge": "2 S at 2.25 Å and 2 Se at 2.36 Å [GeS₂Se₂ tetrahedron, angles 100 to 114°]", "Se": "2 Ge at 2.36 Å (100° apart)", "S": "2 Ge at 2.25 Å (103° apart)"}, "shortest_distances_of_other_pairs_Å": {"Ge–Ge": 3.52}, "lowest_mixture_of_other_formulas": [{"formula": "GeS2", "space_group": "I-42d", "share_of_atoms": 0.5, "formation_energy_eV_per_atom": -0.399, "structure_is_from": "the Materials Project"}, {"formula": "GeSe2", "space_group": "I-42d", "share_of_atoms": 0.5, "formation_energy_eV_per_atom": -0.301, "structure_is_from": "the Materials Project"}], "energy_above_that_mixture_meV_per_atom": 50}, "measured": ["Measured on GeSSe (α): density 4 g/cm³.", "Measured on GeSSe (β): density 3.6 g/cm³ (after shock compression)."], "notes_on_the_results": {"notes": ["DFT reaches this structure both by itself and after a learned potential has taken the relaxation's first steps. No distortion of lower symmetry was looked for, except any that an order of spins or orbitals brings, so the crystal may be unstable against one.", "With a gap as narrow as this crystal's, r²SCAN+rVV10 can put the wrong valley lowest, as it does in Ge.", "The crystal's relaxation began in space group P1 with 3 atoms in the primitive cell, and ended within 0.03 Å of the higher symmetry of space group Pmm2.", "Through its 2 Se and 2 S, Ge shares corners with 4 Ge (Ge–S/Se–Ge 100 to 103°).", "The strongest bonds, judged by their lengths, form layers, and the shortest contact between those is Se–S at 3.77 Å.", "No moments survive from a start with parallel spins.", "The band gap is direct, at the zone-boundary point k = (0, 0.5, 0.5). Here k is in the reciprocal axes of the conventional cell.", "In r²SCAN+rVV10, a gap as narrow as this crystal's is often half the real one, or less."]}, "run_times": {"relaxation_and_ground_state": ["The learned potential PET-MAD, first guess at the structure, which DFT may not use (3 atoms): 14 s on 4 vCPUs (AMD EPYC).", "r²SCAN+rVV10 single point, 4 runs (3 atoms): from 5 s (150 k-points, light settings) to 16 s (108 k-points, spin-polarised) on 4 vCPUs (AMD EPYC), summing to 41 s.", "r²SCAN+rVV10 relaxation, 5 runs (3 atoms): from 11 s (120 k-points, 2 steps) to 31 s (224 k-points, 11 steps) on 4 vCPUs (AMD EPYC), summing to 92 s.", "r²SCAN+rVV10 relaxation (3 atoms, 480 k-points, 4 steps): 9 s on 16 vCPUs (AMD EPYC).", "r²SCAN+rVV10 single point with band energies, 3 runs (3 atoms, 294 k-points): from 8 s (bands at 22 k-points) to 14 s (bands at 463 k-points) on 4 vCPUs (AMD EPYC), summing to 32 s.", "Together these used 14 vCPU-minutes."]}}